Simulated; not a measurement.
{"material": "Pt on AlGaSb₂(001)", "family": "semiconductors under one contact", "design": {"semiconductor": "AlGaSb2", "face": "(001)", "contact": "Pt"}, "name": "Pt on AlGaSb₂(001)", "semiconductor": "AlGaSb2", "semiconductor_face": "(001)", "contact": "Pt", "contact_structure": "fcc", "contact_space_group": "Fm-3m", "spin": "none, so any magnetic order is left out", "terminating_element": null, "segregated_element": null, "method": "Periodic cells of alternating semiconductor and contact, each with two interfaces and its own orientation of the contact, which takes the strain. The learned potential PET-MAD chose each cell's endings and arrangement. Our DFT code then relaxed all but the semiconductor's middle in r²SCAN (PAW, 480 eV). A barrier joins r²SCAN's Fermi level to the bulk's HSE06 band edges through the electrostatic potential in that middle, with spin–orbit coupling in the valence edge. It and the interface energy are means of the cell's two interfaces. The interface energy is against the bulk semiconductor and the strained contact, whose strain energy is the learned potential's, at the chemical potentials given, which are in the middle of any range that is left free, and against the pure element for any added atoms. That with no reservoir has each cell at the potentials that favour it least, of those that the two crystals allow with the difference between the two mixed elements held as given. A relaxation has settled once its forces are under 0.12 eV/Å and the next step promises under 0.03 eV, or once they are under 0.35 eV/Å and two steps have gained under 0.03 eV.", "check_against_measurements": {"summary": "The calculated electron barriers were compared with 84 published values, for cleanly laid metals and a few silicides on 16 semiconductors, and their difference between two semiconductors under one contact was 0.42 eV off (root mean square), or 0.38 eV without two partly finished cases. Diamond, SiC, GaN and ZnO were then set aside, as their barriers had been 0.6 to 1.2 eV off in separate checks of changing the contact, and on the other eleven it was 0.30 eV off, against 0.58 eV for predicting none, with barriers that were 0.16 eV too low on average, and nearly 0.4 eV on ZnS, ZnTe and CdTe. The difference between two contacts on one III–V crystal was worse than predicting none, and so was that between two nitrides or other such compounds on Si or Ge. On Ge, counting a later comparison, six of the seven contacts that were calculated under 0.35 eV measure 0.49 to 0.60. The ordered alloys, InAs, GaSb, AlSb, AlP, BP, BAs, BeTe, CdSe, the polar faces of CdS, compound contacts on any of these but Si and Ge, hole barriers, interface energies and the effect of changing the face are unchecked.", "properties": {"electron barrier": {"bar": "missed, with an error in a change of 0.42 eV, against a bar of 0.40 and 1.50 for predicting no change, once two partly finished cases are counted", "least_change_taken_as_resolved": "0.45 eV"}}, "failed": {"a barrier's change between two contacts on one III–V crystal": "an error in a change of 0.22 eV, against a bar of 0.40 and 0.17 for predicting no change", "a barrier's change between two nitrides or other such compounds on Si or Ge": "an error in a change of 0.36 eV, against a bar of 0.40 and 0.26 for predicting no change"}}, "notes": ["every interface is clean and at 0 K; the search lets the outer 3 to 4 Å of each crystal mix, which for a reactive metal can take up most or all of the contact, as that may be only 11 Å thick", "the search is short and can miss the lowest arrangement, and the barriers have no image lowering or band bending", "the k-mesh is shifted to leave out the zone's centre, so states at a band's very edge aren't sampled; a negative barrier means that the Fermi level lies in the band, and its size is rough", "VASP supplied the band edges' small steps from the k-mesh to the true extrema, and the spin–orbit shift", "the two mixed elements' chemical potentials differ as the energies of formation of AlSb and GaSb do, or as nearly as the contact allows", "AlGaSb₂ is an ordered crystal, which stands for the alloy with equal parts", "a parent compound's calculated gap is 0.2 to 0.4 eV too narrow, so this crystal's is probably narrower than the real alloy's"], "caution": "Some of these results are doubtful; see the notes after them.", "electron_barrier_eV": 0.62, "hole_barrier_eV": 0.23, "hse06_band_gap_eV": 0.85, "interface_energy_J_per_m2": -2.38, "interface_energy_with_no_reservoir_J_per_m2": -2.19, "values_are": "means over the cells", "cells_without_a_result": 0, "barrier_standard_error_eV": 0.14, "barrier_standard_error_is": "from the 0.14 eV by which such a contact's cells usually scatter", "chemical_potentials_against_the_elements_eV": {"Al": -0.3, "Ga": -0.23, "Sb": -0.23, "Pt": 0.0}, "cells": [{"contact_face": "(100)", "contact_strains_percent": [-1.1, -1.1], "area_angstrom2": 38.0, "formula": "Al11Ga9Pt33Sb16", "electron_barrier_eV": 0.62, "hole_barrier_eV": 0.23, "interface_energy_J_per_m2": -2.38, "rough_electron_barriers_at_the_semiconductors_upper_and_lower_faces_from_the_field_in_its_middle_eV": [0.54, 0.7], "depth_of_the_deepest_atom_whose_bonding_differs_from_the_bulks_angstrom": 4.6, "k_mesh": [4, 4, 1], "largest_force_eV_per_angstrom": 0.087, "relaxation_settled": true, "thickest_mixed_layer_angstrom": 5.9, "contact_atoms": 33, "contact_atoms_over_3.6_angstrom_from_the_semiconductors": 10, "structure_from_the_learned_potential": {"lattice_angstrom": [[4.358, 4.358, 0.0], [-4.358, 4.358, 0.0], [-0.089, 3.129, 37.836]], "species": ["Pt", "Pt", "Pt", "Pt", "Pt", "Al", "Al", "Al", "Pt", "Pt", "Pt", "Pt", "Sb", "Sb", "Ga", "Ga", "Sb", "Sb", "Al", "Al", "Sb", "Sb", "Ga", "Ga", "Sb", "Sb", "Al", "Al", "Sb", "Sb", "Ga", "Ga", "Sb", "Sb", "Al", "Al", "Sb", "Sb", "Ga", "Pt", "Pt", "Sb", "Ga", "Pt", "Sb", "Pt", "Ga", "Pt", "Al", "Pt", "Pt", "Pt", "Pt", "Al", "Pt", "Pt", "Pt", "Pt", "Pt", "Pt", "Pt", "Pt", "Pt", "Pt", "Pt", "Pt", "Pt", "Pt", "Pt"], "cartesian_positions_angstrom": [[-0.7, 3.798, -13.484], [2.781, 5.504, -13.393], [1.933, 2.869, -13.325], [0.183, 6.363, -13.33], [-3.322, 4.683, -13.31], [0.088, 2.226, -11.742], [-0.728, 8.066, -11.734], [-1.382, 5.243, -11.511], [-2.356, 2.943, -11.397], [1.191, 4.528, -11.198], [-3.766, 4.852, -9.983], [-0.059, 6.468, -9.549], [1.697, 2.785, -9.286], [-1.626, 2.001, -9.119], [0.02, -0.469, -7.697], [-0.051, 4.631, -7.851], [2.179, 4.358, -6.152], [-2.179, 4.358, -6.152], [2.179, 2.179, -4.608], [2.179, 6.537, -4.608], [0.0, 6.537, -3.064], [0.0, 2.179, -3.064], [0.0, 0.0, -1.532], [0.0, 4.358, -1.532], [2.179, 4.358, 0.0], [-2.179, 4.358, 0.0], [2.179, 2.179, 1.544], [2.179, 6.537, 1.544], [0.0, 6.537, 3.088], [0.0, 2.179, 3.088], [0.0, 0.0, 4.62], [0.0, 4.358, 4.62], [2.179, 4.358, 6.152], [-2.179, 4.358, 6.152], [2.178, 2.135, 7.697], [2.166, 6.58, 7.695], [-0.014, 2.16, 9.226], [-0.01, 6.65, 9.247], [1.248, 4.188, 10.614], [3.798, 4.411, 10.786], [0.034, 6.183, 11.924], [-2.393, 4.925, 11.932], [-1.788, 1.745, 12.158], [-0.114, 3.489, 12.685], [3.264, 3.799, 13.638], [-2.854, 3.216, 13.944], [0.256, 5.247, 14.477], [-2.658, 6.182, 14.206], [-0.659, 2.446, 14.921], [0.026, 0.374, 16.016], [1.774, 6.067, 16.314], [-1.578, 4.487, 16.144], [1.062, 3.445, 16.359], [-0.866, 6.856, 16.698], [0.96, 7.797, 18.322], [0.068, 5.156, 18.359], [-0.801, 2.571, 18.304], [2.727, 4.34, 18.355], [-2.589, 6.018, 18.345], [-0.806, 6.923, 20.379], [-1.682, 4.307, 20.375], [1.796, 6.06, 20.365], [0.952, 3.421, 20.372], [0.052, 0.824, 20.38], [-2.552, 6.047, 22.39], [0.934, 7.77, 22.39], [0.073, 5.136, 22.378], [-0.795, 2.56, 22.403], [2.678, 4.343, 22.399]]}, "structure_relaxed_in_r2scan": {"lattice_angstrom": [[4.358, 4.358, 0.0], [-4.358, 4.358, 0.0], [-0.193, 3.149, 37.814]], "species": ["Pt", "Pt", "Pt", "Pt", "Pt", "Al", "Al", "Al", "Pt", "Pt", "Pt", "Pt", "Sb", "Sb", "Ga", "Ga", "Sb", "Sb", "Al", "Al", "Sb", "Sb", "Ga", "Ga", "Sb", "Sb", "Al", "Al", "Sb", "Sb", "Ga", "Ga", "Sb", "Sb", "Al", "Al", "Sb", "Sb", "Ga", "Pt", "Pt", "Sb", "Ga", "Pt", "Sb", "Pt", "Ga", "Pt", "Al", "Pt", "Pt", "Pt", "Pt", "Al", "Pt", "Pt", "Pt", "Pt", "Pt", "Pt", "Pt", "Pt", "Pt", "Pt", "Pt", "Pt", "Pt", "Pt", "Pt"], "cartesian_positions_angstrom": [[-0.616, 3.768, -13.474], [2.874, 5.475, -13.392], [2.029, 2.832, -13.301], [0.272, 6.325, -13.291], [-3.234, 4.627, -13.294], [0.176, 2.18, -11.74], [-0.626, 8.055, -11.688], [-1.327, 5.256, -11.495], [-2.23, 2.918, -11.344], [1.24, 4.508, -11.241], [-3.608, 4.894, -9.952], [0.072, 6.503, -9.543], [1.827, 2.853, -9.283], [-1.401, 2.092, -9.008], [0.029, -0.484, -7.669], [-0.112, 4.588, -7.912], [2.179, 4.358, -6.152], [-2.179, 4.358, -6.152], [2.179, 2.179, -4.608], [2.179, 6.537, -4.608], [0.0, 6.537, -3.064], [0.0, 2.179, -3.064], [0.0, 0.0, -1.532], [0.0, 4.358, -1.532], [2.179, 4.358, 0.0], [-2.179, 4.358, 0.0], [2.179, 2.179, 1.544], [2.179, 6.537, 1.544], [0.0, 6.537, 3.088], [0.0, 2.179, 3.088], [0.0, 0.0, 4.62], [0.0, 4.358, 4.62], [2.179, 4.358, 6.152], [-2.179, 4.358, 6.152], [2.183, 2.139, 7.677], [2.205, 6.577, 7.692], [0.034, 2.244, 9.237], [0.008, 6.741, 9.179], [1.308, 4.279, 10.606], [3.89, 4.475, 10.769], [0.069, 6.21, 11.796], [-2.347, 4.963, 11.968], [-1.744, 1.783, 12.171], [-0.029, 3.546, 12.713], [3.195, 3.789, 13.582], [-2.921, 3.164, 13.939], [0.275, 5.255, 14.552], [-2.718, 6.189, 14.262], [-0.711, 2.464, 14.916], [-0.036, 0.352, 15.977], [1.821, 6.021, 16.383], [-1.62, 4.476, 16.16], [0.965, 3.43, 16.445], [-0.92, 6.854, 16.703], [0.913, 7.8, 18.297], [0.024, 5.171, 18.403], [-0.84, 2.557, 18.39], [2.698, 4.317, 18.399], [-2.616, 6.005, 18.355], [-0.836, 6.917, 20.39], [-1.723, 4.296, 20.384], [1.778, 6.045, 20.376], [0.918, 3.422, 20.385], [0.046, 0.811, 20.393], [-2.582, 6.036, 22.394], [0.916, 7.774, 22.388], [0.064, 5.146, 22.364], [-0.82, 2.545, 22.395], [2.652, 4.323, 22.397]]}}], "notes_on_the_results": {"notes": ["in its cell the two crystals have mixed, so the interface isn't abrupt: the barrier there is that of the mixed layer found, and not of the contact's own crystal and face, and the interface energy includes the heat of that reaction, as far as this thin cell and short search let it go", "the search could add or remove atoms at the chemical potentials given, as if from a reservoir, and the interface energy includes what that gained; had the two crystals been their only source, with pure elements left over or the alloy's proportions shifted, the same cells would give −2.19 J/m², or less if those elements reacted in turn", "along (001) this ordered alloy is a stack of pure planes, and the search tried only three of each face's four endings, so which parent compound's layer meets the contact, and a surplus of up to a plane, may come from that limit or from only a slight preference"]}, "run_times": ["structure search with the learned potential PET-MAD, 2 runs (69 to 134 atoms): 429 to 882 s each on 16 vCPUs (AMD EPYC).", "r²SCAN relaxation in our DFT code (69 atoms): 70 s on 16 vCPUs (AMD EPYC).", "r²SCAN single point in our DFT code (69 atoms): 213 s on 16 vCPUs (Intel Xeon)."]}